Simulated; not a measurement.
{"formula": "Ba2YTaO6", "space_group": "Fm-3m", "property": "point defect", "of": {"defect": "Ba vacancy"}, "method": {"name": "r²SCAN supercell at one k-point, searched from several starting structures in PBEsol, corrected for its size, and set against HSE06's band edges", "program": "VASP 6.6.1, with our DFT code for the band edges and the permittivity, and pydefect 0.10.1 for the correction", "known_error": "This sort of defect wasn't checked systematically, but donors' levels deeper than 0.1 eV were 0.4 eV from measured ones on average, and anion vacancies' 0.6 eV, and localised holes were up to 0.8 eV too deep; formation energies were 0.5 eV off for Schottky and Frenkel pairs, nearly all in halides, and a like calculation of neutral oxygen vacancies was 0.8 eV off."}, "notes": ["At a charge of 0 or above, the vacancy's holes can bond the anions around it in many ways. So further starting structures brought those anions together, or moved one towards the empty site. The most promising new structures, if any, were also relaxed in r²SCAN, and count where it finds them clearly lower. A still lower one isn't ruled out.", "In such a compound of Ta, HSE06's gap may be too wide as well as too narrow, and the levels' depths err with it. The edges' error also passes into the formation energies of charged states, and of those with a shallow or localised carrier.", "The remaining notes are on the crystal's structure and ground state.", "In a wide-gap oxide of Ti, V, Nb, Ta, Mo or W, the gap in r²SCAN is typically 0 to 15% below the measured edge of absorption, by our tests."], "caution": "Some of these results are doubtful; see the notes after them.", "values": {"host_band_gap_eV": 4.96, "stable_charges": [2, -1, -2], "further_charges_may_be_stable": true, "transition_levels": [{"charges": "+2/-1", "above_valence_band_eV": 0.32, "below_conduction_band_eV": 4.64}, {"charges": "-1/-2", "above_valence_band_eV": 0.82, "below_conduction_band_eV": 4.14, "kind": "hole localised at the defect"}], "formation_energy_with_fermi_level_at_valence_band_top_eV": {"+2": 3.21, "0": 4.0, "-1": 4.18, "-2": 5.0}, "formation_energy_with_fermi_level_in_mid_gap_eV": 0.04, "growth_for_these_energies": {"favours_the_defect": "most", "chemical_potentials_from_elements_at_0_K_eV": {"Ba": -5.59}, "in_equilibrium_with": ["O₂ gas at 1000 K and 1 bar", "solid YTaO₄ from the Materials Project"]}, "opposite_growth": {"chemical_potentials_from_elements_at_0_K_eV": {"Ba": -0.02}, "in_equilibrium_with": ["elemental Ta", "solid Ba₂O from our own calculations", "solid BaY₂O₄ from the Materials Project"], "adds_to_formation_energy_eV": 5.58}, "unpaired_electrons": {"+2": 0, "-1": 1, "-2": 0}, "capture_of_a_carrier": {"charge_before": -1, "captures": "electron", "zero_phonon_line_eV": 4.14, "relaxation_energy_eV": 1.26, "mean_phonon_energy_meV": 52, "huang_rhys_factor": 24.2, "classical_barrier_to_nonradiative_capture_eV": 1.65, "emission_peak_if_radiative_eV": 2.88, "emission_width_at_300_K_eV": 0.69}}, "structure": {"cell": {"a": 8.458}, "sites": [["Ba", "8c", 0.25, 0.25, 0.25], ["Y", "4a", 0, 0, 0], ["Ta", "4b", 0.5, 0.5, 0.5], ["O", "24e", 0.2643, 0, 0]], "relaxed_in": "r²SCAN", "starting_structure": "a calculated one from the Materials Project"}, "ground_state": {"method": "r²SCAN", "program": "our DFT code", "energy_above_hull_meV_per_atom": 0, "magnetic_order": "none"}, "notes_on_the_results": {"notes": ["The perfect crystal gains by a distortion that a defect or a carrier set off in another calculation, so it is probably unstable at 0 K, and these numbers are for the undistorted form.", "Charges from +2 to −2 were calculated, in a supercell of 60 atoms whose images lie 10.4 Å apart. There, at one mean-value k-point, away from Γ, VASP relaxed 22 defect structures with PBEsol, and then, with r²SCAN, the best at each charge that the defect held. A relaxation stops, often at its first step in the second functional, once it is predicted to gain under 4 meV more in the first or 8 meV in the second, and that gain is counted. One that runs out of steps may have up to 50 meV left. The size correction (after Kumagai and Oba) uses a static permittivity of 44.", "Aligned by the mean electrostatic potential, HSE06's valence-band top lies 0.72 eV below r²SCAN's, and its conduction-band bottom 0.28 eV above r²SCAN's, whose gap is 3.96 eV with the supercell's settings. These values leave out spin–orbit coupling, which narrows the ground state's gap by 0.07 eV. Unless it is said below, a deep level stays put while those edges move, so its depth changes by that edge's shift.", "The level (+2/−1) is where those two charges cross, but the charge +1 may be stable between them, since its electron might trap itself in so polar a crystal, and no distortion that would trap it was calculated. Whatever that state's energy, the charges +2 and 0 cross 0.40 eV above the valence-band top and 4.57 eV below the conduction-band bottom. At the level (−1/−2) the hole is localised on a pair of O that were 2.79 Å apart. Its energy is taken from the orbital that it empties, in the distorted cell with that orbital filled, since r²SCAN would spread it out, and moves with the valence-band top from r²SCAN to HSE06.", "At a charge of −2, its 12 nearest O (at first 2.99 Å away) move about 0.15 Å outwards. At a charge of +2, its 12 nearest O (at first 2.99 Å away) move by up to 0.3 Å outwards and 0.5 Å inwards, and 4 atoms have between them formed 2 O–O bonds of 1.51 Å. At a charge of −1 the defect has the localised hole. It is shared by two O, which close from 2.79 to 2.38 Å and hold 52% and 32% of its orbital.", "At a charge of 0 it or the atoms near it can rearrange, but the best such structure that was found misses being stable by 0.14 eV where it comes nearest: its 12 nearest O (at first 2.99 Å away) move by up to 0.2 Å outwards and 0.5 Å inwards, and two O have formed a bond of 1.51 Å.", "At a charge of −1 the defect can capture an electron from the conduction-band bottom, which frees 4.14 eV. The atoms then move, by 4.0 amu^½ Å in mass-weighted distance, and give 1.26 eV to phonons, so the emission peaks at 2.88 eV. Of that relaxation, 0.32 eV is the correction for the cell's size, mostly for the ions' polarisation beyond it. The motion and its forces are only those within the cell. By the forces that set off that motion, the phonons' mean energy is 52 meV, and so the Huang–Rhys factor is 24. That makes the band 0.60 eV wide at half its height in the cold, and 0.69 eV at 300 K. The two states' parabolas cross 1.7 eV up, which is the classical barrier to capture without light. Any error in HSE06's gap passes into these energies. Stiff modes rule the phonons' mean energy, so the Huang–Rhys factor is a lower bound. In our tests in GaN, this method's emission peaks were 0.15 to 0.9 eV too low.", "These further numbers aren't settled. With a calculated band mass of 0.87 free-electron masses, a hydrogen-like model would bind the electron at a charge of +1 by roughly 0.024 eV.", "By this method a hole also traps itself in the perfect crystal, by 0.47 eV, so no more than the rest of its depth binds it to the defect.", "O₂ is taken as no richer than at 1000 K and 1 bar, and all else is at 0 K. With the Fermi level less than 2.46 eV below the conduction-band bottom its energy is below zero, so it would form until it had pushed the Fermi level back.", "Another form of this crystal is 1 meV per atom lower, so this one may be unstable to a distortion that this supercell can't hold."]}, "run_times": {"this_property": ["Our DFT code, HSE06 single point (10 atoms, 4×4×4 k-mesh): 15 s on 16 vCPUs (AMD EPYC).", "Our DFT code, r²SCAN single point with band energies (10 atoms, 5×5×5 k-mesh, bands at 4 k-points): 6 s on 4 vCPUs (AMD EPYC).", "Our DFT code, r²SCAN DFPT Γ-point phonons, permittivity and Born charges with their ground state (10 atoms, 4×4×4 k-mesh, further k-points of its own for the field's response): 40 s on 4 vCPUs (Intel Xeon).", "pydefect, finite-size charge corrections, 26 runs: 2 to 4 s each on 4 vCPUs, summing to 69 s.", "Its runs, timed or not, include those on the perfect crystal, and any on an element, but not those behind its hull of competing phases."]}}